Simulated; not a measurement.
{"formula": "TlFeS2", "space_group": "C2/m", "property": "lattice thermal conductivity", "of": {"temperature_K": 300}, "method": {"name": "the phonons' Boltzmann equation by relaxation times, with three-phonon and isotope scattering but none by spins, and wave-like tunnelling between branches, on forces from r²SCAN", "program": "The DFT code and phono3py 4.13, with our own scripts for the force constants", "known_error": "In our tests near 300 K, some in PBEsol, crystals that were too anharmonic for this method or had imaginary modes came out at 0.3 to 4 times the measured value."}, "notes": ["The forces are those of the antiferromagnetic state that was calculated, at 0 K. Heat that the spins carry is left out, and so is their scattering of phonons. That scattering would lower the lattice's part, above all where the spins are disordered. In our test at 300 K, MnF₂, MnO and MnTe, and NiO and Fe₂O₃ with a U, came out at 0.7 to 1.4 times their measured conductivities, but Cr₂O₃ at 3.4 times.", "Wavevectors q are in the reciprocal axes of the conventional cell.", "The vibrations are calculated without spin–orbit coupling, which can shift them with such heavy atoms.", "The remaining notes are on the crystal's structure and ground state.", "r²SCAN can choose the wrong magnetic order, or give one to a crystal that really has none."], "caution": "Some of these results are doubtful; see the notes after them.", "structure": {"cell": {"a": 11.929, "b": 5.364, "c": 6.953, "beta": 118.03}, "sites": [["Tl", "4i", 0.1777, 0, 0.6458], ["Fe", "4g", 0, 0.2498, 0], ["S", "4i", 0.166, 0, 0.0832], ["S", "4i", 0.4619, 0, 0.7215]], "relaxed_in": "r²SCAN", "starting_structure": "a measured one from the Crystallography Open Database"}, "values": {"conductivity_W_per_m_K": null}, "ground_state": {"method": "r²SCAN", "program": "dft", "energy_above_hull_meV_per_atom": 0, "magnetic_order": "antiferromagnetic"}, "notes_on_the_results": {"notes": ["The conductivity isn't settled, since the fitted force constants give imaginary phonons, among them a long sound wave of 1i cm⁻¹ at q = (0, 1/13, 0) (in the Brillouin zone of C2/m), with 65% of its kinetic energy on Tl, 19% on S and 16% on Fe, which may be the fit's error or a real instability.", "With the imaginary modes simply left out, phono3py gives 1.2 W/(m K) at 300 K, as a mean over directions, with principal values from 0.25 to 3.0. That is by relaxation times and tunnelling, and without four-phonon scattering. It may be far off, and counts as no value. In our test in DFT, five real crystals with modes of up to 110i cm⁻¹ came out at 0.3 to 1.9 times their measured conductivities.", "In its harmonic spectrum, by frozen waves, a mode at Γ or on the zone's boundary is too soft, beside the calculation's noise, to be sure of its frequency or that it's real.", "The remaining notes are on the crystal's structure and ground state.", "Without a U, the gap in r²SCAN of a compound with moments on an open d shell can be several times too narrow."]}, "run_times": {"this_property": ["Drawing of randomly displaced supercells: 1 s on 4 vCPUs (AMD EPYC).", "r²SCAN single point, 90 runs (spin-polarised): from 10 s (48 atoms, 6 k-points) to 75 s (64 atoms, 2×2×2 k-mesh) on 16 vCPUs, summing to 54 min.", "PBEsol+U single point (16 atoms, 30 k-points, spin-polarised): 15 s on 4 vCPUs (AMD EPYC).", "PBEsol+U relaxation, 2 runs (16 atoms, spin-polarised): 10 s (120 k-points, 2 steps) and 13 s (30 k-points, 8 steps) on 16 vCPUs (AMD EPYC).", "PBEsol+U single point with band energies, 3 runs (16 atoms, 120 k-points, spin-polarised): from 10 s (bands at 10 k-points) to 23 s (bands at 65 k-points) on 16 vCPUs (AMD EPYC), summing to 48 s.", "PBEsol+U DFPT permittivity and Born charges with their ground state (16 atoms, 72 k-points, further k-points of its own for the field's response, spin-polarised): 85 s on 16 vCPUs (AMD EPYC).", "phono3py, harmonic phonons, after a fit of force constants to given forces (8 atoms, 1,430 q-points): 47 s on 16 vCPUs (Intel Xeon).", "phono3py, phonon Boltzmann transport by relaxation times with three-phonon scattering, after a fit of force constants to given forces (8 atoms, 1,430 q-points): 3.9 min on 16 vCPUs (Intel Xeon).", "Together these used 16 vCPU-hours."]}}